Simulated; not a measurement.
{"formula": "N3H", "space_group": "Cc", "property": "Bader charges", "method": {"name": "r²SCAN+rVV10, with Bader's analysis of the density", "program": "our DFT code", "known_error": "In our tests on over 100 crystals, our DFT code's and VASP's mean charges of an element differed by 0.01 e in the median, and by about 0.3 e at most, in perchlorates, where our DFT code's match a calculation with all the electrons."}, "notes": ["Sites are numbered by element in the order of the structure's list, and are given only where an element's atoms differ by 0.05 e or more.", "A Bader charge is not an oxidation state: in a salt it's usually smaller, and in an alloy it also counts how the atoms share the space.", "Our own script averages the atoms' charges, and gives any maximum of the density on a bond between two like atoms of a non-metal or metalloid to those atoms.", "The remaining notes are on the crystal's structure and ground state.", "In a crystal of molecules, the gap in r²SCAN+rVV10 was typically 35 to 45% narrower than by G₀W₀ in our tests."], "structure": {"cell": {"a": 11.387, "b": 11.367, "c": 6.536, "beta": 120.19}, "sites": [["N", "4a", 0, 0.0134, 0], ["N", "4a", 0.0303, 0.0883, 0.4854], ["N", "4a", 0.0704, 0.1774, 0.4729], ["N", "4a", 0.071, 0.4669, 0.5034], ["N", "4a", 0.0842, 0.252, 0.9726], ["N", "4a", 0.1594, 0.425, 0.4977], ["N", "4a", 0.1907, 0.2859, 0.9901], ["N", "4a", 0.2593, 0.3918, 0.4904], ["N", "4a", 0.2779, 0.0369, 0.9845], ["N", "4a", 0.2843, 0.3287, 1.0048], ["N", "4a", 0.3198, 0.0537, 0.4876], ["N", "4a", 0.3537, 0.156, 0.492], ["H", "4a", 0.0785, 0.1613, 0.9812], ["H", "4a", 0.2689, 0.3009, 0.4965], ["H", "4a", 0.4421, 0.165, 0.4843], ["H", "4a", 0.4072, 0.4799, 0.4922]], "relaxed_in": "r²SCAN+rVV10", "starting_structure": "a measured one from the Crystallography Open Database"}, "values": {"mean_charges_e": {"N": -0.17, "H": 0.51}, "charges_of_unlike_sites_e": {"N1": -0.43, "N2": -0.16, "N3": 0.08, "N4": 0.08, "N5": -0.42, "N6": -0.17, "N7": -0.16, "N8": -0.43, "N9": 0.07, "N10": 0.08, "N11": -0.16, "N12": -0.42}, "mean_basin_volumes_Å3": {"N": 14.2, "H": 2.6}}, "ground_state": {"method": "r²SCAN+rVV10", "program": "our DFT code", "energy_above_hull_meV_per_atom": 549, "magnetic_order": "none"}, "notes_on_the_results": {"notes": ["The remaining notes are on the crystal's structure and ground state.", "Its volume ends 8% smaller than in the measured structure from which it began. The calculation leaves out thermal and zero-point expansion."]}, "run_times": {"this_property": ["Our DFT code, r²SCAN+rVV10 single point with Bader charges (32 atoms, 120 k-points): 21 s on 16 vCPUs (AMD EPYC)."]}}